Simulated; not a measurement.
{"formula": "NaMnF3", "space_group": "Pnma", "property": "the elastic constants, and the bulk, shear and Young's moduli", "method": {"name": "small strains, starting from the crystal as relaxed in PBEsol", "program": "our DFT code", "run_in": "PBEsol", "as_run": ["Our DFT code strained the relaxed crystal, in PBEsol."], "in_general": "The cell is strained slightly along each independent direction, its atoms are relaxed, and the elastic constants are read from the stresses, in the ground state's own method and magnetic order. The moduli are Hill's means for a dense polycrystal at 0 K. They say how a perfect crystal gives at first, and nothing of when it yields or breaks. Our DFT code, VASP or ABINIT gives the forces and stresses, and our own scripts fit the constants to them. Outside our DFT code they also relax the atoms, and they correct VASP's stress for its cutoff."}, "notes": ["Our DFT code strained the relaxed crystal, in PBEsol."], "values": {"bulk_modulus_in_GPa": 64, "shear_modulus_in_GPa": 26, "Young's_modulus_in_GPa": 69}, "structure": {"cell": {"a": 5.733, "b": 7.95, "c": 5.507}, "sites": [["Na", "4c", 0.058, 0.25, 0.5168], ["Mn", "4a", 0, 0, 0], ["F", "4c", 0.4489, 0.25, 0.3833], ["F", "8d", 0.198, 0.5617, 0.3062]], "relaxed_in": "PBEsol", "starting_structure": "a measured one from the Crystallography Open Database"}, "notes_on_the_results": {"notes": ["Elastic constants in GPa (atoms relaxed under strains of about 1%, x along a and y in the plane of a and b): C₁₁ = 115, C₁₂ = 44.4, C₁₃ = 53.3, C₂₂ = 101, C₂₃ = 40.2, C₃₃ = 92.2, C₄₄ = 20.9, C₅₅ = 28.6, C₆₆ = 25.8.", "A polycrystal, by Hill's mean: bulk modulus 64.5 GPa, shear modulus 26.1 GPa, Young's modulus 69.1 GPa, Poisson's ratio 0.32."]}, "run_times": {"this_calculation": ["Our DFT code, PBEsol relaxation in a fixed cell for the elastic constants, 7 runs (20 atoms, 72 k-points, spin-polarised): from 8 s (2 steps) to 17 s (4 steps) on 16 vCPUs (AMD EPYC), summing to 87 s."]}}